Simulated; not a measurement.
{"film": "TiSi2", "face": "C54-TiSi₂(131)", "precursor": "TiCpCl3", "co_reactants": ["SiHCl3", "H2"], "abbreviations": {"CpH": "cyclopentadiene, C5H6", "Cp": "cyclopentadienyl, C5H5"}, "about": "A calculated cycle of thermal atomic layer deposition (ALD), in growth on one face of the film itself, so it says nothing of nucleation on another material. Its values are calculated, and use a measurement only where they say so. The precursor and the process may never have been tried, and volatility wasn't calculated. * marks an adsorbed species, (g) a gas and (s) a solid. Formulas show which atoms are joined, and no multiple bonds.", "caveat": "In rev-vdW-DF2's tests of this slab with Cl, CO and an adatom, a finer k-mesh than the energies' moved an energy of adsorption by up to 0.01 eV (0.8%), a wider cell (where the site was the same) by 0.008 eV (0.5%), and more held layers by 0.01 eV (0.7%), where the percentages are of those energies' mean size. By rev-vdW-DF2's static energies this ending would take up more Si even at the film's Si-poor limit, so a lone fragment here binds to a face that would probably be partly covered. The film is taken to be this form of the crystal, though it may grow in another, or be amorphous.", "series": ["Thermal ALD on C54-TiSi₂(131) with SiHCl3 and then H2, in which the metal's precursor changes", "Thermal ALD on C54-TiSi₂(131) from TiCpCl3, in which the co-reactant changes", "Thermal ALD from TiCpCl3 and SiHCl3 and then H2, in which the film or its face changes"], "conditions": "TiCpCl3 at 10 Pa for 2 s, then SiHCl3 at 100 Pa for 10 s, then H2 at 100 Pa for 10 s, each followed by 5 s in vacuum.", "method": {"slab": "The slab was cut from the crystal at rev-vdW-DF2's lattice (a = 4.805, b = 8.267, c = 8.541 Å), and is 7.5 Å thick, with its lowest 50% of atoms held and Si and Ti outermost. In rev-vdW-DF2 its surface energy is 10% above that of the lowest face that was tried, (111), at chemical potentials midway between those of the film's equilibria with its two neighbouring solids.", "dft": "Plane-wave PAW DFT in our DFT code. Each adsorbed fragment and each step was calculated alone on a slab about 11 to 14 Å wide. Learned potentials proposed poses and paths, and rev-vdW-DF2 gave the structures and the adsorbates' harmonic vibrations. r²SCAN+rVV10, optB88-vdW and RPBE are single points on those. optB88-vdW is close kin to rev-vdW-DF2, so their agreement shows little. RPBE has no dispersion, and can leave a molecule unbound on those structures, which acts as a false barrier to its landing, so its kinetics means little for bulky precursors.", "network": "The steps were listed by rule: the loss of each ligand, the scissions of small fragments, chosen transfers of H and of ligands, and the ways to volatile products. A step outside that list may be faster. A metal complex or silane that any of our cycles doses is taken only in the pose in which it lands, even where a step makes it on the face. Some have a form that is lower by 0.2 to about 2 eV, so such a step can be far too slow. A larger ligand breaks down only by the one or two routes that a rough search with the learned potential PET-MAD found easiest, and takes H in one order. That choice matters: for one Ru precursor, adding other cycles' carbon fragments cut the growth 7 to 600 times, and the precursor's own deposition thousands of times.", "rates": "Harmonic transition-state theory, on the adsorbates' own modes less a saddle's lowest, with those under 50 cm⁻¹ raised to that, and ideal gases with their full entropy. There's no tunnelling, and equivalent paths count once. Diffusion and a molecule's landing in its adsorbed state are assumed to have no barrier. An atom joins or leaves a solid, with no barrier, as a bare adatom. On a flat face a lone one usually lies well above the solid, so the last ligand may leave more easily at a real step or island. A metal atom can also do so with one of the face's O, as at a kink, and in a further run with one halogen. Either can give etching, which may or may not be real. Where DFT's layers of a compound film's own elements, or of Al or Zn, gather into islands, atoms also pass straight between those and the solids, which can speed etching as well as growth, though a step's values are a lone adatom's. Other atoms first have to leave theirs.", "simulation": "Our own mean-field rate equations, with 15 sites a nm² and nothing fitted to measurements, ran from the clean face for up to 100 cycles. Residues can go on building up for thousands, so even a growth that isn't marked as still changing may later fall, or stop. By-products never return, one with a metal, Si or B but no C or H leaves no faster than its vapour pressure in that functional allows (where it isn't also a reactant, and the calculated solids and 100 Pa of O2 can make it up; RPBE's is often many powers of ten above the others', and can give false etching), and the face keeps its structure. In a cycle, residues stay on top and block the face, and a solid that their chemical potentials favour is only noted. The precursor was also run by itself, on the steps that all its cycles on this face share, and once more with its metal's carbides, nitrides, oxides and phosphides free to grow and one atomic layer of the film within reach. Any carbon of its own can also become graphite, with no barrier, in a third such run, and in no other. In those three its own O, and its N except on a nitride, are crowded as its other fragments are. No other solid has a surface of its own, so the model can miss the growth of an oxide that ends a real window. The cycles ended sooner only where they repeated exactly, or were very slow to integrate. Any others are marked as still changing if their deposit varied by over 5% plus 0.005 atoms a nm² in the last 30, unless they swing. A swing's mean can depend on the time steps. The metal and each calculated compound of the film's two elements can grow, with no barrier to nucleation or to mixing, though a bare metal atom reaches a compound only through its pure solid, and one atomic layer of the earlier film can react in each cycle, or in the whole of a reactant's run by itself. Many windows rest on that depth. Si or B that nothing takes up stays adsorbed, so its dose limits itself by assumption. Bare foreign adatoms that are under 1e-20 a site name no solid, unless the face also holds islands of them, or bare carbon chains.", "crowding": "A fragment's binding weakens as in DFT's layers of it, or of one with the same two or more atoms other than H, and steeply beyond the densest, which a small cell can make too sharp for a large ligand. Any other, and NH3, is raised by the layer's spreading pressure times its van der Waals footprint, and if it's volatile by at most its binding. Any attraction in DFT's layers is left out, unless single atoms gather into islands. A gas with a calculated vapour pressure counts as volatile above 1e-4 Pa, a sharp switch that can itself start or stop the growth. Only this cycle's own layers lend their curves, so another cycle on this face may crowd the same fragment differently. A molecule that may lie on top of the layer takes almost no room, so one that evaporates slowly can pile up past a layer. A metal complex's saddle is raised as its reactants are, and any other by the mean of its two sides. There are no hydrogen bonds between unlike species, so NH3 and H2O are hindered too much. In 5678 of our rev-vdW-DF2 calculations of a fragment or a saddle in a layer of another, made after this rule was chosen, the mean rise was 0.52 eV, and 0.80 eV by this rule, whose mean error was 0.50 eV (77% of the rises' mean size). 40% of those layers were of O, CO, Cl or F, and 75% on pure metals. A full layer can jam, since a step's products need their whole size in it, which can give a false lack of growth. Growth can be very sensitive to those sizes: making one residue 7% smaller cut one cycle's a hundredfold, and giving fragments that differ only in H their own sizes, in place of one, moved some onsets by over 200 K, in several functionals alike. The model also assumes that H crowds only H, that bare metal atoms crowd only each other, that a co-reactant's own O, N, halogen, Si, B, Al or Zn species crowd only each other (but for O beside a halide or oxide precursor), and that all the rest crowd each other. In DFT's layers those groups do crowd each other. The assumption stands in for a real layer's defects and for reactions on top of it, so the groups' amounts can add up to more than a real face holds. One further run has a single group. Where a layer was calculated in two cells, and its lone fragment binds more strongly in the wider one than in the narrower, that gain is left out, as is any smaller repulsion."}, "checks_against_measurements": ["This model missed our pass mark against published processes (70% of each outcome right, and temperatures within 50 K, better than guessing their median and 75% in order). So did an earlier version, whose cases guided its changes. It ran at its own doses, on flat faces, and is fitted to no case, but wasn't built blind to any. Growth counted, self-limited or not, at any temperature that the paper tried, unless one foreign solid stayed favoured. The figures are rev-vdW-DF2's. Its new cases are too few for a pass. Of 6 processes that grew the metal, it grew it in 3, but all of those are just old cases with one more dose. In 6 that grew an oxide or a nitride, it grew no metal, but nothing else either. For 7 precursors, its temperatures of decomposition were a mean 219 K from the published ones (42% of the absolute temperature; +162 K with its sign), or 120 K (23%; +40 K) if their carbon can become graphite, against 85 K for guessing their median. Many of the published ones are only upper bounds, and one is disputed. On the old cases, which are no test of the changes, it grew the metal in 19 of the 24 that did (RPBE in 4, and rev-vdW-DF2 in 2 if every adsorbate crowds every other), and wrongly in 3 of the 11 that didn't. It was off by 78 K (16%; +58 K) in 18 lowest reported temperatures of growth, against 47 K for guessing, and by 267 K (50%; +255 K) in 8 of decomposition, or 126 K (24%; +37 K) with graphite, against 86 K. Temperatures outside 50 to 650 °C count as those ends, and without graphite 9 of the 15 precursors didn't decompose below 650 °C. Most of the processes that grew the metal burn the ligands of Ru, Rh or Ir, and none confirms the model's growth from a chloride, or of a silicide or an aluminide.", "The model also missed our pass mark on published processes for Co, Cu, Ni, Pt, W and four nitrides, with no silicide or aluminide among them. They were listed beforehand, but the model was then changed after runs on closely related cycles, and a few weren't calculated. In rev-vdW-DF2 it grew the metal in 13 of 15 that did (7 if every adsorbate crowds every other, and 4 in RPBE), though two of those were only a Cu precursor's own decomposition. The count stayed at 13 until more of nitrogen's steps were added, which made it 14, but that came after these results had been seen, so the gain is no test. It grew the metal in just 2 of 12 more that had been set aside as poorer tests. It grew a conducting nitride in 2 of 10 that did, and only from 450 °C. Of 28 that gave an oxide, another nitride or nothing, it wrongly grew the conductor in 11 (4 with that crowding), and nothing in 14. With O₂ or O₃ as the only co-reactant, all 12 processes of Co, Cu, Ni and W really gave oxides, but it gave the metal in 7. It was off by a mean 122 K (23% of the absolute temperature; +89 K with its sign) in 11 lowest reported temperatures of growth, most of all on the nitrides, against 79 K for guessing their median. In 11 temperatures of decomposition, many only bounds and none on Cu or Ni, it was off by 264 K (51%; +264 K), or 135 K (26%; +84 K) with graphite, against 66 K. Those figures count as 650 °C the 2 that didn't grow below that, and the 7 that didn't decompose (1 with graphite).", "Against the tabulated enthalpies of 26 whole reactions of 12 precursors (halides, carbonyls and RuO₄), for each molecule of precursor, the mean absolute error was 1.57 eV (47% of the mean size) in rev-vdW-DF2, 1.59 (47%) in r²SCAN+rVV10, 1.94 (57%) in optB88-vdW and 1.76 (52%) in RPBE. Every one was too far uphill in every method, so the methods' spread doesn't show this error. VASP repeated three of them in all but RPBE, and was a further 0.05 to 0.36 eV uphill (2% to 13% of the error). In rev-vdW-DF2, 93 differences between them of over 0.3 eV (5.1 on average) were 15% off, and 95% had the right sign. So rev-vdW-DF2 missed our pass mark (0.5 eV and 15%). For 3 that burn two precursors' ligands, the mean absolute error was 5.53 eV (8.9% of the mean size) in rev-vdW-DF2, 4.46 (7.1%) in r²SCAN+rVV10, 5.67 (9.1%) in optB88-vdW and 4.88 (7.8%) in RPBE. So rev-vdW-DF2 missed our pass mark (the same).", "Against 15 barriers of small molecules on Ru, Rh, Ir and NiAl, derived from measurements (three are those of functionals that match molecular beams, one of them RPBE), the mean absolute error was 0.41 eV (46% of the mean size) in rev-vdW-DF2, 0.50 (55%) in r²SCAN+rVV10, 0.35 (39%) in optB88-vdW and 0.16 (18%) in RPBE. On average rev-vdW-DF2 put the 7 from the gas 0.56 eV (77%) too low, the 5 splittings on the surface 0.29 eV (31%) too low and the 3 recombinations 0.28 eV (22%) too high. In rev-vdW-DF2, 29 differences between them of over 0.2 eV (0.87 on average) were 58% off, and 86% had the right sign. So rev-vdW-DF2 missed our pass mark (0.2 eV and 25%, with differences under 50% off and 85% right in sign). RPBE met it. Trends between faces are barely tested. No measured case had a halogen, a precursor or a large ligand, or was on Mo or a silicide.", "Against 9 binding energies of H, O and small molecules on Ru, Rh and Ir, derived from measurements, the mean absolute error was 0.33 eV (29% of the mean size) in rev-vdW-DF2, 0.49 (43%) in r²SCAN+rVV10, 0.33 (29%) in optB88-vdW and 0.29 (25%) in RPBE. In rev-vdW-DF2, all of them were too strong. RPBE's error is mostly that of NH₃ and two alkanes, which it binds too weakly or not at all. In rev-vdW-DF2, 7 differences between them of over 0.2 eV (0.61 on average) were 25% off, and 100% had the right sign. So rev-vdW-DF2 missed our pass mark (0.2 eV and 25%, with differences under 50% off and 85% right in sign). Trends between faces are barely tested. No measured case had a halogen, a precursor or a large ligand, or was on Mo or a compound."], "this_network": {"fragments": 81, "steps": {"with a saddle": 108, "with no saddle on their lowest proposed path": 3, "with an estimated top": 2, "dropped, since a fragment of theirs falls apart by itself": 2, "left out for want of a value": 2}, "layers": 14, "left_out": ["TiCpCl3* + H* → TiCpCl2* + HCl*", "SiCl* + H* → HCl* + Si*"]}, "how_steps_are_given": "Each functional's list is the reaction energy and the barrier (electronic, in eV), and log10 of the rate constant per second at 200, 300 and 400 °C. All are for the bare face, and count from reactants that lie apart, so crowding changes them. A rate is the constant times each reactant's coverage, and a landing's is for one site at its dose's pressure. The bonds and the prefactor are rev-vdW-DF2's, and the prefactor goes with the electronic barrier at 300 °C. The lists of fastest steps rank only scissions, chosen transfers and desorption, and not additions or most other reverse steps, which may be faster.", "cycle": {"simulation": "rev-vdW-DF2's at 450 °C", "outcome": "self-limited growth, off the film's composition, with solid TiC favoured", "its last cycle's balance for each Ti atom, to two figures, without traces but with side reactions, which an endless supply of gas can make huge": "4 TiCpCl3(g) + 750 SiHCl3(g) + 12 H2(g) → 0.0094 Ti5Si4(s) + 0.04 TiSi2(s) + 0.91 TiSi(s) + 3 TiCl4(g) + 0.6 CpH(g) + 740 SiCl2(g) + 0.56 C2H4(g) + 4.8 C2H2(g) + 6.5 CH4(g) + 750 HCl(g)", "route": "One closed route along that cycle's net flows, for one unit of TiSi. Others run beside it, so its net reaction needn't be the balance. By rev-vdW-DF2's free energies, about 1e-2 Pa of each by-product would stop it, and the model lets none build up.", "net": {"reaction": "4 TiCpCl3(g) + SiHCl3(g) + H2(g) → TiSi(s) + 3 TiCl4(g) + 10 C2H2(g) + 3 HCl(g)", "electronic energy, and free energy at 200, 300 and 400 °C with each gas at 1 bar, in eV": {"rev-vdW-DF2": [26.73, 17.88, 16.25, 14.62], "r²SCAN+rVV10": [28.39, 19.54, 17.91, 16.28], "optB88-vdW": [26.42, 17.57, 15.94, 14.31], "RPBE": [23.63, 14.79, 13.16, 11.52]}, "agreement": "The functionals agree on the sign at 300 °C, where they differ by up to 4.75 eV, or 30% of its mean size.", "by_other_methods": {"about": "Enthalpy at 298 K, partly from measurement. The gases and the solid's free atoms are in each method, in Gaussians, with rev-vdW-DF2's vibrations. The atoms condense by their elements' measured enthalpies of sublimation (CRC Handbook, 2000), and a compound forms from its elements in rev-vdW-DF2. It has no spin–orbit coupling, whose lowering of a heavy atom would put deposition further downhill. No rate or simulation uses it. Against the tabulated enthalpies of 12 reductions of gaseous halides and oxides by H₂, the mean absolute error was 0.46 eV (20% of the mean size) in ωB97M-V, 0.55 (23%) in ωB97M(2) and 0.35 (15%) in CCSD(T). So ωB97M-V missed our pass mark (0.5 eV and 15%). On the 26 reactions by which the slabs' methods were checked, the mean absolute error was 0.72 eV (21% of the mean size) in ωB97M-V, 0.85 (25%) in ωB97M(2) and 0.32 (9.4%) in CCSD(T). On the 3 that burn ligands, the mean absolute error was 1.68 eV (2.7% of the mean size) in ωB97M-V, 1.68 (2.7%) in ωB97M(2) and 0.32 (2.1%) in CCSD(T) (on the 1 that gave a value). No scored case had Rh or Ir.", "enthalpy_at_25_°C_eV": {"CCSD(T)": 24.5, "ωB97M-V": 24.55, "ωB97M(2)": 24.97}}}, "doses": [{"dose": "TiCpCl3", "sum": "4 TiCpCl3(g) + 4 Si* → TiSi(s) + 3 TiCl4(g) + 3 cyclo[CH(Si)CHCHCHCH]* + 5/2 H2(g) + 5/2 C2*", "steps": [{"step": "TiCpCl3(g) → TiCpCl3*", "times": "4", "rev-vdW-DF2": [-2.83, 0.0, 3.7, 3.7, 3.7], "r²SCAN+rVV10": [-2.91, 0.0, 3.7, 3.7, 3.7], "optB88-vdW": [-2.86, 0.0, 3.7, 3.7, 3.7], "RPBE": [-0.94, 0.0, 3.7, 3.7, 3.7]}, {"step": "TiCpCl3* → TiCpCl2* + Cl*", "times": "4", "rev-vdW-DF2": [-1.48, 0.01, 12.2, 12.2, 12.2], "r²SCAN+rVV10": [-1.58, 0.0, 12.3, 12.3, 12.3], "optB88-vdW": [-1.52, 0.03, 12.0, 12.0, 12.1], "RPBE": [-1.76, 0.01, 12.1, 12.1, 12.1], "bonds_at_the_saddle": "Ti–Cl 2.79 Å", "log10_prefactor": 12.2}, {"step": "TiCpCl2* → TiCpCl* + Cl*", "rev-vdW-DF2": [-0.24, 0.58, 6.6, 7.7, 8.5], "r²SCAN+rVV10": [-0.2, 0.6, 6.5, 7.6, 8.4], "optB88-vdW": [-0.22, 0.56, 6.9, 7.9, 8.6], "RPBE": [-0.25, 0.52, 7.3, 8.3, 9.0], "bonds_at_the_saddle": "Ti–Cl 3.76 Å", "log10_prefactor": 12.8}, {"step": "TiCpCl2* → TiCl2* + (Cp)*", "times": "3", "note": "Its top is the highest of several saddles.", "rev-vdW-DF2": [-0.27, 1.24, 0.4, 2.6, 4.2], "r²SCAN+rVV10": [-0.16, 1.31, -0.4, 2.0, 3.7], "optB88-vdW": [-0.22, 1.23, 0.4, 2.7, 4.3], "RPBE": [-0.14, 1.33, -0.6, 1.8, 3.5], "bonds_at_the_saddle": "Ti–C 3.28 Å", "log10_prefactor": 13.5}, {"step": "TiCpCl* → Ti(Cp)* + Cl*", "rev-vdW-DF2": [0.8, 1.14, 0.8, 3.0, 4.5], "r²SCAN+rVV10": [0.77, 1.14, 0.9, 3.0, 4.5], "optB88-vdW": [0.76, 1.1, 1.2, 3.3, 4.8], "RPBE": [0.64, 0.99, 2.4, 4.3, 5.6], "bonds_at_the_saddle": "Ti–Cl 2.95 Å", "log10_prefactor": 13.0}, {"step": "Ti(Cp)* → Ti(cyclo[CCHCHCHCH])* + H*", "rev-vdW-DF2": [0.33, 0.92, 4.3, 5.8, 6.8], "r²SCAN+rVV10": [0.51, 1.05, 2.9, 4.7, 5.9], "optB88-vdW": [0.41, 0.97, 3.8, 5.4, 6.5], "RPBE": [0.66, 1.04, 3.1, 4.8, 6.0], "bonds_at_the_saddle": "C–H 1.71 Å", "log10_prefactor": 13.9}, {"step": "Ti(cyclo[CCHCHCHCH])* → Ti* + cyclo[CCHCHCHCH]*", "note": "Its top is the highest of several saddles.", "rev-vdW-DF2": [0.44, 1.86, -6.2, -2.8, -0.4], "r²SCAN+rVV10": [0.49, 1.84, -6.0, -2.6, -0.2], "optB88-vdW": [0.42, 1.77, -5.2, -2.0, 0.3], "RPBE": [0.55, 1.83, -5.9, -2.5, -0.1], "bonds_at_the_saddle": "Ti–C 3.77 Å", "log10_prefactor": 13.6}, {"step": "cyclo[CCHCHCHCH]* → cyclo[CCCHCHCH]* + H*", "rev-vdW-DF2": [0.05, 0.95, 4.8, 6.3, 7.3], "r²SCAN+rVV10": [0.01, 0.94, 4.9, 6.4, 7.4], "optB88-vdW": [0.09, 1.03, 3.9, 5.5, 6.7], "RPBE": [0.23, 1.13, 2.9, 4.7, 6.0], "bonds_at_the_saddle": "C–H 1.44 Å", "log10_prefactor": 14.6}, {"step": "cyclo[CCCHCHCH]* → CCHCHCHC*", "rev-vdW-DF2": [0.48, 1.59, -2.8, 0.1, 2.1], "r²SCAN+rVV10": [0.45, 1.65, -3.4, -0.4, 1.7], "optB88-vdW": [0.42, 1.56, -2.5, 0.3, 2.3], "RPBE": [0.53, 1.6, -2.9, 0.0, 2.0], "bonds_at_the_saddle": "C–C 2.03 Å", "log10_prefactor": 14.1}, {"step": "CCHCHCHC* → CHCHCHC* + C*", "rev-vdW-DF2": [0.32, 1.74, -4.6, -1.5, 0.7], "r²SCAN+rVV10": [0.25, 1.85, -5.8, -2.4, -0.1], "optB88-vdW": [0.25, 1.71, -4.2, -1.2, 1.0], "RPBE": [0.42, 1.89, -6.2, -2.8, -0.4], "bonds_at_the_saddle": "C–C 2.35 Å", "log10_prefactor": 13.8}, {"step": "CHCHCHC* → CCHCHC* + H*", "rev-vdW-DF2": [0.52, 1.0, 3.7, 5.4, 6.6], "r²SCAN+rVV10": [0.62, 1.13, 2.3, 4.2, 5.5], "optB88-vdW": [0.52, 1.06, 3.1, 4.9, 6.1], "RPBE": [0.6, 1.09, 2.7, 4.5, 5.8], "bonds_at_the_saddle": "C–H 1.61 Å", "log10_prefactor": 14.2}, {"step": "CCHCHC* → CHCHC* + C*", "rev-vdW-DF2": [0.52, 1.6, -3.3, -0.4, 1.6], "r²SCAN+rVV10": [0.39, 1.67, -4.0, -1.0, 1.1], "optB88-vdW": [0.39, 1.52, -2.5, 0.2, 2.2], "RPBE": [0.56, 1.71, -4.5, -1.4, 0.8], "bonds_at_the_saddle": "C–C 2.43 Å", "log10_prefactor": 13.6}, {"step": "TiCl2* + Cl* → TiCl3*", "times": "3", "rev-vdW-DF2": [0.17, 0.89, 2.9, 4.5, 5.7], "r²SCAN+rVV10": [0.11, 0.93, 2.4, 4.1, 5.4], "optB88-vdW": [0.17, 0.94, 2.3, 4.0, 5.3], "RPBE": [0.16, 1.04, 1.3, 3.2, 4.6], "bonds_at_the_saddle": "Ti–Cl 3.29 Å", "log10_prefactor": 12.3}, {"step": "TiCl3* + Cl* → TiCl4*, with no saddle by assumption", "times": "3", "note": "Many starts of TiCl4* fell apart as they relaxed on the learned potential PET-MAD, so the simulation lets it split and rejoin with no saddle, beside any path that has one. DFT didn't test that.", "reaction_energy_eV": {"rev-vdW-DF2": 1.0, "r²SCAN+rVV10": 1.05, "optB88-vdW": 1.11, "RPBE": 1.45}}, {"step": "TiCl4* → TiCl4(g)", "times": "3", "rev-vdW-DF2": [3.29, 3.29, -16.9, -11.0, -6.9], "r²SCAN+rVV10": [3.49, 3.49, -19.1, -12.8, -8.4], "optB88-vdW": [3.26, 3.26, -16.6, -10.7, -6.6], "RPBE": [1.53, 1.53, 1.8, 4.4, 6.3], "log10_prefactor": 17.9}, {"step": "CHCHC* → CCHC* + H*", "rev-vdW-DF2": [0.26, 0.92, 4.6, 6.1, 7.2], "r²SCAN+rVV10": [0.33, 1.04, 3.4, 5.1, 6.3], "optB88-vdW": [0.27, 0.98, 4.0, 5.6, 6.7], "RPBE": [0.34, 1.03, 3.5, 5.2, 6.4], "bonds_at_the_saddle": "C–H 1.66 Å", "log10_prefactor": 14.2}, {"step": "CCHC* → CHC* + C*", "rev-vdW-DF2": [0.67, 1.49, -1.9, 0.9, 2.8], "r²SCAN+rVV10": [0.6, 1.52, -2.1, 0.6, 2.6], "optB88-vdW": [0.59, 1.47, -1.6, 1.1, 2.9], "RPBE": [0.82, 1.59, -2.9, 0.0, 2.1], "bonds_at_the_saddle": "C–C 2.12 Å", "log10_prefactor": 14.0}, {"step": "CHC* → C2* + H*", "rev-vdW-DF2": [0.15, 0.93, 4.2, 5.8, 6.9], "r²SCAN+rVV10": [0.16, 0.99, 3.6, 5.3, 6.5], "optB88-vdW": [0.17, 0.98, 3.7, 5.3, 6.5], "RPBE": [0.21, 1.0, 3.5, 5.2, 6.4], "bonds_at_the_saddle": "C–H 1.62 Å", "log10_prefactor": 14.0}, {"step": "2 C* → C2*", "times": "3/2", "rev-vdW-DF2": [-0.7, 0.98, 2.5, 4.3, 5.5], "r²SCAN+rVV10": [-0.61, 1.2, 0.1, 2.3, 3.9], "optB88-vdW": [-0.44, 1.04, 1.8, 3.7, 5.0], "RPBE": [-0.84, 0.9, 3.3, 5.0, 6.1], "bonds_at_the_saddle": "C–C 2.20 Å", "log10_prefactor": 12.9}, {"step": "2 H* → H2*", "times": "5/2", "rev-vdW-DF2": [0.09, 0.53, 7.7, 8.7, 9.4], "r²SCAN+rVV10": [0.08, 0.51, 8.0, 8.9, 9.5], "optB88-vdW": [0.07, 0.58, 7.2, 8.2, 9.0], "RPBE": [0.02, 0.5, 8.0, 8.9, 9.6], "bonds_at_the_saddle": "H–H 1.12 Å", "log10_prefactor": 13.3}, {"step": "H2* → H2(g)", "times": "5/2", "rev-vdW-DF2": [0.39, 0.39, 10.4, 10.9, 11.3], "r²SCAN+rVV10": [0.43, 0.43, 9.9, 10.5, 11.0], "optB88-vdW": [0.38, 0.38, 10.4, 11.0, 11.3], "RPBE": [0.17, 0.17, 12.7, 12.8, 12.9], "log10_prefactor": 14.3}, {"step": "Ti* → Ti(s)", "reaction_energy_eV": {"rev-vdW-DF2": -0.28, "r²SCAN+rVV10": -0.21, "optB88-vdW": -0.27, "RPBE": -0.27}}, {"step": "(Cp)* + Si* → cyclo[CH(Si)CHCHCHCH]*", "times": "3", "rev-vdW-DF2": [1.1, 1.2, -0.1, 2.1, 3.6], "r²SCAN+rVV10": [1.03, 1.17, 0.2, 2.3, 3.8], "optB88-vdW": [1.08, 1.2, -0.1, 2.1, 3.6], "RPBE": [0.96, 1.16, 0.3, 2.4, 3.9], "bonds_at_the_saddle": "Si–C 2.02 Å", "log10_prefactor": 12.6}, {"step": "1/2 Ti(s) + Si* → 1/2 TiSi2(s)", "times": "2", "reaction_energy_eV": {"rev-vdW-DF2": -0.21, "r²SCAN+rVV10": -0.22, "optB88-vdW": -0.13, "RPBE": -0.18}}, {"step": "TiSi2(s) → TiSi(s) + Si*", "reaction_energy_eV": {"rev-vdW-DF2": -0.51, "r²SCAN+rVV10": -0.6, "optB88-vdW": -0.61, "RPBE": -0.53}}]}, {"dose": "SiHCl3", "sum": "SiHCl3(g) → SiCl2* + HCl(g)", "steps": [{"step": "SiHCl3(g) → SiHCl3*", "rev-vdW-DF2": [-0.97, 0.0, 4.8, 4.8, 4.8], "r²SCAN+rVV10": [-1.0, 0.0, 4.8, 4.8, 4.8], "optB88-vdW": [-1.03, 0.0, 4.8, 4.8, 4.8], "RPBE": [-0.01, 0.0, 1.1, 1.3, 1.4]}, {"step": "SiHCl3* → SiCl3* + H*", "note": "In DFT further bonds parted beyond its top.", "rev-vdW-DF2": [-1.33, 0.16, 12.4, 12.5, 12.6], "r²SCAN+rVV10": [-1.21, 0.27, 11.1, 11.5, 11.8], "optB88-vdW": [-1.24, 0.17, 12.2, 12.4, 12.5], "RPBE": [-1.06, 0.18, 12.1, 12.3, 12.4], "bonds_at_the_saddle": "Si–H 1.65 Å", "log10_prefactor": 13.9}, {"step": "SiCl3* → SiCl2* + Cl*", "rev-vdW-DF2": [-1.16, 0.05, 12.2, 12.3, 12.4], "r²SCAN+rVV10": [-1.36, 0.1, 11.7, 11.9, 12.1], "optB88-vdW": [-1.16, 0.04, 12.3, 12.4, 12.5], "RPBE": [-1.16, 0.07, 12.0, 12.2, 12.3], "bonds_at_the_saddle": "Si–Cl 2.76 Å", "log10_prefactor": 12.8}, {"step": "Cl* + H* → HCl(g)", "note": "No minimum was found for HCl*, whose pieces stand for it.", "rev-vdW-DF2": [2.25, 2.25, -8.7, -4.5, -1.7], "r²SCAN+rVV10": [2.33, 2.33, -9.5, -5.2, -2.3], "optB88-vdW": [2.33, 2.33, -9.5, -5.2, -2.2], "RPBE": [1.76, 1.76, -3.4, -0.2, 2.0], "log10_prefactor": 15.3}]}, {"dose": "H2", "sum": "3 cyclo[CH(Si)CHCHCHCH]* + SiCl2* + 7/2 H2(g) + 5/2 C2* → 10 C2H2(g) + 2 HCl(g) + 4 Si*", "steps": [{"step": "cyclo[CH(Si)CHCHCHCH]* → (Cp)* + Si*", "times": "3", "rev-vdW-DF2": [-1.1, 0.1, 11.0, 11.2, 11.4], "r²SCAN+rVV10": [-1.03, 0.14, 10.6, 10.9, 11.1], "optB88-vdW": [-1.08, 0.12, 10.9, 11.1, 11.2], "RPBE": [-0.96, 0.2, 10.0, 10.4, 10.6], "bonds_at_the_saddle": "Si–C 2.02 Å", "log10_prefactor": 12.1}, {"step": "(Cp)* → cyclo[CCHCHCHCH]* + H*", "times": "3", "rev-vdW-DF2": [0.13, 1.44, -1.1, 1.3, 2.9], "r²SCAN+rVV10": [0.13, 1.53, -2.1, 0.5, 2.3], "optB88-vdW": [0.15, 1.53, -2.1, 0.5, 2.3], "RPBE": [0.32, 1.64, -3.3, -0.5, 1.4], "bonds_at_the_saddle": "C–H 1.67 Å", "log10_prefactor": 13.9}, {"step": "cyclo[CCHCHCHCH]* → cyclo[CCCHCHCH]* + H*", "times": "3", "values": "as above"}, {"step": "cyclo[CCCHCHCH]* → CCHCHCHC*", "times": "3", "values": "as above"}, {"step": "CCHCHCHC* → CHCHCHC* + C*", "times": "3", "values": "as above"}, {"step": "CHCHCHC* → CCHCHC* + H*", "times": "3", "values": "as above"}, {"step": "CCHCHC* → CHCHC* + C*", "times": "3", "values": "as above"}, {"step": "SiCl2* → SiCl* + Cl*", "rev-vdW-DF2": [-0.21, 0.01, 12.2, 12.3, 12.3], "r²SCAN+rVV10": [-0.21, 0.02, 12.1, 12.2, 12.2], "optB88-vdW": [-0.27, 0.01, 12.3, 12.3, 12.4], "RPBE": [-0.42, 0.01, 12.3, 12.3, 12.3], "bonds_at_the_saddle": "Si–Cl 2.56 Å", "log10_prefactor": 12.4}, {"step": "CHCHC* → CCHC* + H*", "times": "3", "values": "as above"}, {"step": "CCHC* → CHC* + C*", "times": "3", "values": "as above"}, {"step": "H2(g) → H2*", "times": "7/2", "rev-vdW-DF2": [-0.39, 0.0, 5.8, 5.7, 5.7], "r²SCAN+rVV10": [-0.43, 0.0, 5.8, 5.7, 5.7], "optB88-vdW": [-0.38, 0.0, 5.8, 5.7, 5.7], "RPBE": [-0.17, 0.0, 5.8, 5.7, 5.7]}, {"step": "SiCl* → Cl* + Si*", "rev-vdW-DF2": [-1.02, 0.01, 12.1, 12.1, 12.1], "r²SCAN+rVV10": [-0.97, 0.02, 12.0, 12.0, 12.0], "optB88-vdW": [-1.07, 0.01, 12.1, 12.1, 12.1], "RPBE": [-0.91, 0.02, 12.0, 12.0, 12.1], "bonds_at_the_saddle": "Si–Cl 2.11 Å", "log10_prefactor": 12.2}, {"step": "H2* → 2 H*", "times": "7/2", "rev-vdW-DF2": [-0.09, 0.43, 8.0, 8.7, 9.1], "r²SCAN+rVV10": [-0.08, 0.42, 8.2, 8.8, 9.2], "optB88-vdW": [-0.07, 0.51, 7.2, 8.0, 8.5], "RPBE": [-0.02, 0.48, 7.6, 8.3, 8.8], "bonds_at_the_saddle": "H–H 1.12 Å", "log10_prefactor": 12.5}, {"step": "2 C* → C2*", "times": "9/2", "values": "as above"}, {"step": "C2* + H* → CHC*", "times": "7", "rev-vdW-DF2": [-0.15, 0.78, 5.1, 6.6, 7.6], "r²SCAN+rVV10": [-0.16, 0.83, 4.6, 6.1, 7.2], "optB88-vdW": [-0.17, 0.81, 4.7, 6.2, 7.3], "RPBE": [-0.21, 0.79, 5.0, 6.5, 7.5], "bonds_at_the_saddle": "C–H 1.62 Å", "log10_prefactor": 13.4}, {"step": "CHC* + H* → CH2C*", "times": "10", "rev-vdW-DF2": [-0.49, 0.59, 6.8, 7.9, 8.7], "r²SCAN+rVV10": [-0.53, 0.59, 6.7, 7.9, 8.7], "optB88-vdW": [-0.55, 0.59, 6.8, 7.9, 8.7], "RPBE": [-0.68, 0.53, 7.4, 8.5, 9.2], "bonds_at_the_saddle": "C–H 1.72 Å", "log10_prefactor": 13.1}, {"step": "CH2C* + H* → CH2CH*", "times": "10", "rev-vdW-DF2": [-0.22, 0.53, 8.0, 8.9, 9.6], "r²SCAN+rVV10": [-0.28, 0.55, 7.8, 8.8, 9.5], "optB88-vdW": [-0.22, 0.58, 7.5, 8.5, 9.3], "RPBE": [-0.25, 0.54, 7.9, 8.9, 9.5], "bonds_at_the_saddle": "C–H 1.68 Å", "log10_prefactor": 13.6}, {"step": "CH2CH* → C2H2* + H*", "times": "10", "rev-vdW-DF2": [0.13, 0.69, 6.6, 7.7, 8.5], "r²SCAN+rVV10": [0.15, 0.69, 6.6, 7.7, 8.5], "optB88-vdW": [0.13, 0.73, 6.2, 7.3, 8.2], "RPBE": [0.15, 0.8, 5.4, 6.7, 7.6], "bonds_at_the_saddle": "C–H 1.49 Å", "log10_prefactor": 13.8}, {"step": "C2H2* → C2H2(g)", "times": "10", "rev-vdW-DF2": [2.89, 2.89, -12.8, -7.6, -3.9], "r²SCAN+rVV10": [3.11, 3.11, -15.1, -9.5, -5.5], "optB88-vdW": [2.84, 2.84, -12.3, -7.2, -3.6], "RPBE": [2.25, 2.25, -6.0, -1.9, 0.9], "log10_prefactor": 17.8}, {"step": "Cl* + H* → HCl(g)", "times": "2", "values": "as above"}]}]}, "competing_reactions": {"fastest_steps_of_each_reactant_and_ligand": {"TiCpCl3*": [{"step": "TiCpCl3* → TiCpCl2* + Cl*", "values": "as above"}, {"step": "TiCpCl3* + Si* → TiCpCl2* + SiCl*", "rev-vdW-DF2": [-0.46, 0.63, 5.4, 6.6, 7.4], "r²SCAN+rVV10": [-0.61, 0.69, 4.7, 6.0, 6.9], "optB88-vdW": [-0.46, 0.65, 5.2, 6.4, 7.3], "RPBE": [-0.84, 0.57, 6.0, 7.1, 7.8], "bonds_at_the_saddle": "Ti–Cl 3.85 Å, Cl–Si 2.70 Å", "log10_prefactor": 12.1}, {"step": "TiCpCl3* → TiCl3* + (Cp)*", "note": "Its top is the highest of several saddles.", "rev-vdW-DF2": [-1.58, 1.11, 1.9, 3.9, 5.3], "r²SCAN+rVV10": [-1.63, 1.2, 0.9, 3.1, 4.6], "optB88-vdW": [-1.57, 1.12, 1.8, 3.7, 5.1], "RPBE": [-1.74, 1.23, 0.6, 2.8, 4.4], "bonds_at_the_saddle": "Ti–C 3.60 Å", "log10_prefactor": 13.6}, {"step": "TiCpCl3* → TiCpCl3(g)", "rev-vdW-DF2": [2.83, 2.83, -11.2, -6.2, -2.6], "r²SCAN+rVV10": [2.91, 2.91, -12.2, -6.9, -3.3], "optB88-vdW": [2.86, 2.86, -11.6, -6.5, -2.9], "RPBE": [0.94, 0.94, 8.9, 10.4, 11.5], "log10_prefactor": 18.7}], "SiHCl3*": [{"step": "SiHCl3* → SiCl3* + H*", "values": "as above"}, {"step": "SiHCl3* → SiHCl2* + Cl*", "rev-vdW-DF2": [-2.17, 0.18, 11.0, 11.3, 11.6], "r²SCAN+rVV10": [-2.09, 0.22, 10.6, 11.0, 11.3], "optB88-vdW": [-2.15, 0.2, 10.8, 11.1, 11.4], "RPBE": [-1.89, 0.23, 10.4, 10.8, 11.1], "bonds_at_the_saddle": "Cl–Si 2.17 Å", "log10_prefactor": 12.9}, {"step": "SiHCl3* → SiHCl3(g)", "rev-vdW-DF2": [0.97, 0.97, 6.6, 8.2, 9.3], "r²SCAN+rVV10": [1.0, 1.0, 6.3, 7.9, 9.1], "optB88-vdW": [1.03, 1.03, 5.9, 7.7, 8.9], "RPBE": [0.01, 0.01, 13.0, 13.1, 13.1], "log10_prefactor": 16.7}], "H2*": [{"step": "H2* → H2(g)", "values": "as above"}, {"step": "H2* → 2 H*", "values": "as above"}, {"step": "H2* + Cl* → Cl* + 2 H*", "note": "No minimum was found for HCl*, whose pieces stand for it.", "rev-vdW-DF2": [-0.09, 1.54, -4.0, -1.3, 0.6], "r²SCAN+rVV10": [-0.08, 1.61, -4.7, -1.9, 0.0], "optB88-vdW": [-0.07, 1.62, -4.9, -2.0, -0.1], "RPBE": [-0.02, 1.58, -4.4, -1.7, 0.3], "bonds_at_the_saddle": "H–H 1.48 Å, H–Cl 1.40 Å", "log10_prefactor": 12.2}], "(Cp)*": [{"step": "(Cp)* → cyclo[CCHCHCHCH]* + H*", "values": "as above"}]}, "the_precursor_alone": {"about": "One dose and purge of the precursor on the clean face at 400 °C, in rev-vdW-DF2's simulation.", "gases_given_off_less_taken_up_per_nm2": {"TiCpCl3(g)": -2.9, "H2(g)": 2.1, "TiCl4(g)": 1.9, "HCl(g)": 0.03}, "left_on_each_nm2": {"Si*": 3.8, "cyclo[CCCHCHCH]*": 1.1, "TiCpCl*": 0.98, "C2*": 0.79, "cyclo[CH(Si)CHCHCHCH]*": 0.34, "CCHC*": 0.12}, "one_of_its_routes": "TiCpCl3(g) → 1/3 TiCpCl* + 2/3 TiCl4(g) + 2/3 cyclo[CCCHCHCH]* + 2/3 H2(g)", "steps": [{"step": "TiCpCl3(g) → TiCpCl3*", "values": "as above"}, {"step": "TiCpCl3* → TiCpCl2* + Cl*", "values": "as above"}, {"step": "TiCpCl2* → TiCpCl* + Cl*", "times": "1/3", "values": "as above"}, {"step": "TiCpCl2* → TiCl2* + (Cp)*", "times": "2/3", "values": "as above"}, {"step": "(Cp)* → cyclo[CCHCHCHCH]* + H*", "times": "2/3", "values": "as above"}, {"step": "cyclo[CCHCHCHCH]* → cyclo[CCCHCHCH]* + H*", "times": "2/3", "values": "as above"}, {"step": "TiCl2* + Cl* → TiCl3*", "times": "2/3", "values": "as above"}, {"step": "TiCl3* + Cl* → TiCl4*, with no saddle by assumption", "times": "2/3", "values": "as above"}, {"step": "TiCl4* → TiCl4(g)", "times": "2/3", "values": "as above"}, {"step": "2 H* → H2*", "times": "2/3", "values": "as above"}, {"step": "H2* → H2(g)", "times": "2/3", "values": "as above"}]}, "by_thermodynamics": {"about": "Each reactant's most favourable overall reaction by itself or with the film, whatever its rate, among the calculated solids and this network's gases, by rev-vdW-DF2's free energy at 300 °C.", "TiCpCl3": {"reaction": "19/12 TiSi2(s) + TiCpCl3(g) → 19/6 SiC(s) + 11/6 TiC(s) + 3/4 TiCl4(g) + 5/2 H2(g)", "electronic energy, and free energy at 200, 300 and 400 °C with each gas at 1 bar, in eV": {"rev-vdW-DF2": [-2.31, -3.86, -4.05, -4.25], "r²SCAN+rVV10": [-2.66, -4.21, -4.41, -4.6], "optB88-vdW": [-2.83, -4.38, -4.57, -4.77], "RPBE": [-0.76, -2.31, -2.51, -2.7]}, "agreement": "The functionals agree on the sign at 300 °C, where they differ by up to 2.06 eV, or 53% of its mean size."}, "SiHCl3": {"reaction": "3/4 TiSi2(s) + SiHCl3(g) → 5/2 Si(s) + 3/4 TiCl4(g) + 1/2 H2(g)", "electronic energy, and free energy at 200, 300 and 400 °C with each gas at 1 bar, in eV": {"rev-vdW-DF2": [-0.21, -0.34, -0.36, -0.38], "r²SCAN+rVV10": [-0.17, -0.3, -0.32, -0.34], "optB88-vdW": [-0.52, -0.65, -0.67, -0.7], "RPBE": [-0.19, -0.32, -0.34, -0.36]}, "agreement": "The functionals agree on the sign at 300 °C, where they differ by up to 0.35 eV, or 83% of its mean size."}, "H2": "none"}, "decomposition_in_the_gas": {"method": "Single points in Gaussian bases in our DFT code, on PBE0-D3(BJ) structures, for the single steps that a search with the learned potential OrbMol-v2 found likeliest. Saddles have transition-state theory's rates, and bonds that break without one a ceiling, from rejoining at every collision. The rates are for 10 Pa of the vapour in 100 Pa of N2, and are forward ones alone, so less is lost where the products rejoin. Surfaces, chains and routes of several steps aren't counted, and can be far faster. Against 5 measured rates of silanes' and aluminium alkyls' eliminations at high pressure, the rates were off by a mean factor of 18.1 in ωB97M-V, 19.8 in PBE0-D3(BJ) and 86.0 in r²SCAN-D4. As free-energy barriers, in ωB97M-V, 8 differences between them of over 0.2 eV (0.68 on average) were 29% off, and 100% had the right sign. So ωB97M-V missed our pass mark (tenfold, with differences under 50% off and 85% right in sign). No transition metal's rate was checked, nor the slowing at low pressure. These rates aren't in the simulation.", "TiCpCl3": {"fastest_at_400_°C": "TiCpCl3 → TiCl3 + Cp", "doubts": ["Some of these results are doubtful; see the notes after them."], "log10 of a ceiling on the calculated channels' forward rate per second at 200, 300 and 400 °C": {"ωB97M-V": [-12.3, -6.8, -3.0], "PBE0-D3(BJ)": [-13.6, -7.9, -3.9], "r²SCAN-D4": [-15.0, -9.1, -4.9], "ωB97M(2)": [-17.0, -10.7, -6.3], "CCSD(T)": [-16.8, -10.5, -6.1]}, "notes_on_the_results": {"doubts": ["ωB97M-V's energy of TiCpCl3 → TiCl3 + Cp is 40 kJ/mol below CCSD(T)'s 346 (both electronic), so the main value is unsure."]}}, "SiHCl3": {"fastest_at_400_°C": "SiHCl3 → SiCl2 + HCl", "log10 of the calculated channels' forward rate per second at 200, 300 and 400 °C": {"ωB97M-V": [-18.0, -12.5, -8.6], "PBE0-D3(BJ)": [-16.2, -11.0, -7.4], "r²SCAN-D4": [-15.6, -10.5, -7.0], "ωB97M(2)": [-18.8, -13.1, -9.2], "CCSD(T)": [-18.4, -12.8, -8.9]}}, "H2": {"fastest_at_400_°C": "H2 → 2 H", "log10 of a ceiling on the calculated channels' forward rate per second at 200, 300 and 400 °C": {"ωB97M-V": [-39.8, -31.6, -25.8], "PBE0-D3(BJ)": [-38.0, -30.1, -24.5], "r²SCAN-D4": [-39.4, -31.3, -25.6], "ωB97M(2)": [-39.8, -31.6, -25.8], "CCSD(T)": [-40.2, -31.9, -26.1]}}}}, "simulated_growth": {"about": "Simulated every 25 °C. Growth is the metal's atoms a nm² in the last cycle, and counts from 0.15. It's unlimited, as in chemical vapour deposition, if it's over 30 or if a dose of the precursor by itself still deposits over a quarter as much after 200 to 1,900 s of it, on the shared steps, which lack any traps or routes that this cycle's add. That deposit may then still be changing, by tenfold or more. What one reactant deposits otherwise is named at about that share, and etching is a net loss of the metal. Such rates assume an endless supply of gas. Self-limited growth needn't be saturated, since the cycle may clear the residues that stop a reactant by itself. A window is where growth is self-limited, the metal's share of the deposit is within 9 at.% of the film's, the precursor doesn't go on depositing with its residues, and no foreign solid is named. One is named only if it's favoured at the end of every dose (in unlimited growth, of the precursor's), among the elements and the incomplete set of compounds, nearly all binary, that were calculated. The face also has to hold over one atom a nm² of each of its foreign elements, even if only in whole ligands, so a solid may be favoured within a window too. Of several, the one that gains most for each of its atoms is named, though another may be more stable. Where the cycles swing, and no solid passes that test in all of them, one that passes it in over half of them is named. All four functionals put every checked deposition from a halide, a carbonyl or RuO4 too far uphill, by about half of its enthalpy's mean size, so a lack of growth, or etching, may be false even where they agree.", "doubt": "The precursor's carbon has no sink in the model's main runs, so any that stays shuts the face, and limits the growth by assumption. A lack of deposition by the precursor alone, or a window's upper end, is therefore no sign that it's stable. In the other limit, if its carbon can also become graphite with no barrier, which may be too easy, the precursor alone first goes on depositing at 425 °C in rev-vdW-DF2. Only bare C atoms and chains become graphite, so any other fragments can jam the face, and delay that by over 100 K. Up to 400 °C the film is etched as TiCl4 in only some functionals (400 °C in rev-vdW-DF2; 300 to 325 and 375 to 400 °C in optB88-vdW), so that may be their error.", "rev-vdW-DF2": {"outcomes": {"50 °C": "no growth of TiSi2, with solid TiCl3 favoured", "75 °C": "no growth of TiSi2, with solid TiC favoured", "100 to 275 °C": "no growth of TiSi2, with solid SiC favoured", "300 to 375 °C": "no growth of TiSi2, with solid C favoured", "400 °C": "etching, with solid TiC favoured", "425 °C": "etching", "450 to 600 °C": "self-limited growth, off the film's composition, with solid TiC favoured", "625 °C": "etching, with solid TiC favoured", "650 °C": "etching, with solid C favoured; a dose converts or removes nearly all of the main solid within reach, so the amounts may depend on that assumed depth"}, "°C": [100, 150, 200, 250, 300, 350, 400], "Ti in a cycle": [0, 0, 0, 0, 0, 0, -0.81], "Si in a cycle": [0, 0, 0, 0, 0, 0, -1.6], "Ti from the precursor alone, with no sink for its carbon": [0, 0, 0, 0, 0, 0.0098, 0], "Ti from the precursor alone, if its residues can form solids, and its carbon graphite, with no barrier": [0, 0, 0, 0, 0, 0, 0.092], "where_the_layer_swings_from_cycle_to_cycle_so_that_the_last_ones'_mean_is_given": "650 °C", "C left in broken ligands by its first dose": [0.033, 1.7, 3.6, 5.9, 6.2, 8.1, 9.8], "at_375_°C_where_the_cycles_give_no_growth": {"left_on_each_nm2": {"Si*": 4.8, "C2*": 2.7, "CCHC*": 1.3, "cyclo[CCCHCHCH]*": 0.71}, "most_limiting_step": "Ti(cyclo[CCHCHCHCH])* → Ti* + cyclo[CCHCHCHCH]*, in the dose and purge of TiCpCl3. Its barrier on the bare face is 1.86 eV. Made ten times faster both ways, it raises the growth a few cycles later from 0.033 to 0.1, the most of 33 tried that pile up no residue. Over the last 20 of 200 more cycles the mean growth is 0.1 with that haste, and 0.033 without. It makes a bare adatom, which real growth may not need."}}, "r²SCAN+rVV10": {"outcomes": {"50 °C": "no growth of TiSi2, with solid TiCl3 favoured", "75 °C": "no growth of TiSi2", "100 to 425 °C": "no growth of TiSi2, with solid SiC favoured", "450 to 475 °C": "self-limited growth", "500 °C": "no growth of TiSi2", "525 to 650 °C": "self-limited growth, off the film's composition"}, "°C": [100, 150, 200, 250, 300, 350, 400], "Ti in a cycle": [0, 0, 0, 0, 0, 0, 0.032], "Si in a cycle": [0, 0.012, 0, 0, 0, 0, 0.064], "Ti from the precursor alone, with no sink for its carbon": [0, 0, 0, 0, 0, 0, 0.017], "Ti from the precursor alone, if its residues can form solids, and its carbon graphite, with no barrier": [0, 0, 0, 0, 0, 0, 0.013], "C left in broken ligands by its first dose": [0, 0.014, 3.9, 3.8, 5.3, 4.9, 6.3], "at_400_°C_where_the_cycles_give_no_growth": {"left_on_each_nm2": {"Si*": 14, "cyclo[CCCHCHCH]*": 1.2, "TiCl3*": 0.55, "Cl*": 0.35}, "most_limiting_step": "Cl* + H* → HCl(g), in the dose and purge of H2. Its barrier on the bare face is 2.33 eV. Made ten times faster both ways, it raises the growth a few cycles later from 0.032 to 0.14, the most of 25 tried that pile up no residue. Over the last 20 of 200 more cycles the mean growth is 0.14 with that haste, and 0.032 without."}}, "optB88-vdW": {"outcomes": {"50 °C": "no growth of TiSi2, with solid TiCl3 favoured", "75 to 150 °C": "no growth of TiSi2, with solid SiC favoured", "175 °C": "no growth of TiSi2", "200 to 250 °C": "no growth of TiSi2, with solid SiC favoured", "275 °C": "no growth of TiSi2, with solid C favoured", "300 to 350 °C": "etching, with solid TiC favoured", "375 °C": "etching, with solid TiC favoured; a dose converts or removes nearly all of the main solid within reach, so the amounts may depend on that assumed depth", "400 to 425 °C": "etching; a dose converts or removes nearly all of the main solid within reach, so the amounts may depend on that assumed depth", "450 °C": "etching, with solid SiC favoured; a dose converts or removes nearly all of the main solid within reach, so the amounts may depend on that assumed depth", "475 to 500 °C": "no growth of TiSi2, with solid TiC favoured; a dose converts or removes nearly all of the main solid within reach, so the amounts may depend on that assumed depth", "525 °C": "self-limited growth, off the film's composition, with solid TiC favoured; a dose converts or removes nearly all of the main solid within reach, so the amounts may depend on that assumed depth", "550 °C": "no growth of TiSi2, with solid TiC favoured; a dose converts or removes nearly all of the main solid within reach, so the amounts may depend on that assumed depth", "575 °C": "etching, with solid TiC favoured", "600 °C": "etching, with solid TiC favoured; a dose converts or removes nearly all of the main solid within reach, so the amounts may depend on that assumed depth", "625 to 650 °C": "etching, with solid C favoured; a dose converts or removes nearly all of the main solid within reach, so the amounts may depend on that assumed depth"}, "°C": [100, 150, 200, 250, 300, 350, 400], "Ti in a cycle": [0, 0, 0, 0, -0.39, -0.28, -5.0], "Si in a cycle": [-0.014, -0.032, 0, 0, -0.79, -0.56, -10], "Ti from the precursor alone, with no sink for its carbon": [0, 0, 0, 0, 0, 0, 0.017], "Ti from the precursor alone, if its residues can form solids, and its carbon graphite, with no barrier": [0, 0, 0, 0, 0, 0, 0.085], "still_changing_in_the_last_cycle": "175 to 225 and 275 °C", "where_the_film_loses_almost_only_Si,_which_can't_last": "75 to 150 °C", "where_the_layer_swings_from_cycle_to_cycle_so_that_the_last_ones'_mean_is_given": "600 °C", "C left in broken ligands by its first dose": [0.049, 2.3, 2.8, 6.7, 6.0, 7.6, 8.6], "at_275_°C_where_the_cycles_give_no_growth": {"left_on_each_nm2": {"Si*": 4.1, "cyclo[CCCHCHCH]*": 2.9, "SiCl2*": 2.8, "CCHCHC*": 0.62}}}, "RPBE": {"outcomes": {"50 to 200 °C": "no growth of TiSi2", "225 to 325 °C": "no growth of TiSi2, with solid SiC favoured", "350 °C": "no growth of TiSi2, with solid C favoured", "375 to 425 °C": "no growth of TiSi2, with solid SiC favoured", "450 to 475 °C": "self-limited growth, with solid SiC favoured", "500 to 650 °C": "self-limited growth"}, "°C": [100, 150, 200, 250, 300, 350, 400], "Ti in a cycle": [0, 0, 0, 0, 0, 0, 0.026], "Si in a cycle": [0.012, 0, 0, 0, 0, 0, 0.052], "Ti from the precursor alone, with no sink for its carbon": [0, 0, 0, 0, 0, 0, 0.027], "Ti from the precursor alone, if its residues can form solids, and its carbon graphite, with no barrier": [0, 0, 0, 0, 0, 0, 0.029], "still_changing_in_the_last_cycle": "125, 225 and 400 °C", "C left in broken ligands by its first dose": [0, 0.3, 0.069, 0.21, 2.3, 4.5, 5.1], "at_400_°C_where_the_cycles_give_no_growth": {"left_on_each_nm2": {"Si*": 14, "cyclo[CCCHCHCH]*": 1.8}, "most_limiting_step": "CCHCHCHC* → CHCHCHC* + C*, in the dose and purge of SiHCl3. Its barrier on the bare face is 1.89 eV. Made ten times faster both ways, it raises the growth a few cycles later from 0.026 to 0.14, the most of 33 tried that pile up no residue. Over the last 20 of 200 more cycles the mean growth is 0.11 with that haste, and 0.026 without."}}, "rev-vdW-DF2, if every adsorbate crowds every other": {"50 to 250 °C": "no growth of TiSi2", "275 to 300 °C": "no growth of TiSi2, with solid SiC favoured", "325 to 425 °C": "no growth of TiSi2", "450 °C": "no growth of TiSi2, with solid C favoured", "475 to 500 °C": "self-limited growth, with solid C favoured", "525 to 550 °C": "self-limited growth, with solid TiC favoured", "575 to 650 °C": "self-limited growth, off the film's composition, with solid TiC favoured"}, "rev-vdW-DF2, if a metal atom can join or leave the film with one halogen, as at a kink": {"50 °C": "no growth of TiSi2, with solid TiCl3 favoured", "75 °C": "no growth of TiSi2, with solid TiC favoured", "100 to 300 °C": "no growth of TiSi2, with solid SiC favoured", "325 °C": "etching, with solid SiC favoured", "350 °C": "no growth of TiSi2, with solid C favoured", "375 °C": "etching, with solid TiC favoured", "400 °C": "etching, with solid SiC favoured", "425 °C": "etching; a dose converts or removes nearly all of the main solid within reach, so the amounts may depend on that assumed depth", "450 °C": "etching, with solid SiC favoured; a dose converts or removes nearly all of the main solid within reach, so the amounts may depend on that assumed depth", "475 °C": "no growth of TiSi2, with solid TiC favoured", "500 °C": "self-limited growth, off the film's composition, with solid TiC favoured", "525 to 550 °C": "no growth of TiSi2, with solid TiC favoured; a dose converts or removes nearly all of the main solid within reach, so the amounts may depend on that assumed depth", "575 °C": "etching, with solid TiC favoured; a dose converts or removes nearly all of the main solid within reach, so the amounts may depend on that assumed depth", "600 °C": "etching, with solid TiC favoured", "625 to 650 °C": "etching, with solid C favoured; a dose converts or removes nearly all of the main solid within reach, so the amounts may depend on that assumed depth"}}, "one_simulated_cycle": {"about": "Cycle 50 of rev-vdW-DF2's simulation at 450 °C, on each nm². Only the largest amounts are given.", "doses": [{"dose": "TiCpCl3", "gases_given_off_less_taken_up": {"TiCpCl3(g)": -1.5, "TiCl4(g)": 1.1, "H2(g)": 0.92, "TiCl3(g)": 0.0078, "HCl(g)": 0.0055}, "left_after_its_purge": {"C2*": 7.7, "Si*": 1.7, "cyclo[CH(Si)CHCHCHCH]*": 1.1, "CCHC*": 0.11}, "change_in_solids": {"TiSi(s)": 0.41, "TiSi2(s)": -0.15, "Ti5Si4(s)": 0.024}}, {"dose": "SiHCl3", "gases_given_off_less_taken_up": {"SiHCl3(g)": -280, "SiCl2(g)": 280, "HCl(g)": 280, "H2(g)": 2.5, "CpH(g)": 0.023}, "left_after_its_purge": {"C2*": 8.1, "SiCl2*": 2.6, "cyclo[CH(Si)CHCHCHCH]*": 1.0, "Si*": 0.1}, "change_in_solids": {"TiSi(s)": -1.4, "Ti5Si4(s)": 0.29, "TiSi2(s)": -0.12}}, {"dose": "H2", "gases_given_off_less_taken_up": {"H2(g)": -7.8, "HCl(g)": 5.1, "CH4(g)": 2.5, "C2H2(g)": 1.8, "C2H4(g)": 0.21, "CpH(g)": 0.2, "CH3(g)": 0.0058}, "left_after_its_purge": {"C2*": 6.8, "Si*": 3.1}, "change_in_solids": {"TiSi(s)": 1.3, "Ti5Si4(s)": -0.31, "TiSi2(s)": 0.29}}]}, "simulated_window_up_to_400_°C": {"rev-vdW-DF2": "none", "r²SCAN+rVV10": "none", "optB88-vdW": "none", "RPBE": "none", "agreement": "No functional has one.", "rev-vdW-DF2, if every adsorbate crowds every other": "none", "rev-vdW-DF2, if the steps whose tops weren't found have no barrier": "none", "rev-vdW-DF2, if a metal atom can join or leave the film with one halogen, as at a kink": "none"}}